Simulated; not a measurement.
{"fragment": "C2H5", "formula": "C2H5", "covered_by": "Me-amd*, 4 in the cell, or 2.5 a nm²", "abbreviations": {"Me-amd": "N,N'-dimethylacetamidinate, C4H9N2"}, "face": "Ir(111)", "about": "Part of a network of reactions for the thermal atomic layer deposition of Ir on itself. The slab was cut from the crystal at rev-vdW-DF2's lattice (a = 3.859 Å), and is 11.1 Å thick, with its lowest 67% of atoms held. In rev-vdW-DF2's tests of this slab with Cl, CO and an adatom, a finer k-mesh than the energies' moved an energy of adsorption by up to 0.02 eV (1.0%), a wider cell (where the site was the same) by 0.05 eV (2.3%), and more held layers by 0.06 eV (2.9%), where the percentages are of those energies' mean size.", "method": "Plane-wave PAW DFT in our DFT code. rev-vdW-DF2 made the structures and vibrations, from starts that learned potentials proposed, and r²SCAN+rVV10, optB88-vdW and RPBE are single points on those structures. optB88-vdW is close kin to rev-vdW-DF2, so their agreement shows little. RPBE has no dispersion, so it binds large fragments too weakly, to the slab and to each other. A star marks what is adsorbed. Energies are electronic, with no zero-point energy unless they say so. PET-MAD ran with D3 dispersion. The slab is Ir150, with its lowest 100 atoms held, in a cell of 1.61 nm² by 30 Å, with a dipole correction. Its k-mesh is 2×2 shifted for structures and 3×3 shifted for energies, which are extrapolated from a Gaussian smearing of 0.2 eV. Each energy had a search for lower electronic states. rev-vdW-DF2's also tested for a magnet, and the other methods have spin only where it found one. In a bond or a structure the slab's atoms are marked (s) and the layer's (l), and z is from the slab's highest atom under the layer alone. Atoms count as bonded within 1.22 times the sum of their covalent radii plus 0.1 Å, and hollows of different stacking aren't told apart. Wavenumbers are with the slab held still, so by the reduced mass the stretch of a bond to one of its atoms is too low, by up to about half where that atom is much the lighter. The layer is held still too, so the stretch of a heavy atom's bond to one of its light atoms can be several times too low. The layer's copies are spectators, and whatever the equation names is added to them. Every structure has that same count, which stay whole on the slab but are arranged anew, and its energy is taken against the layer alone, as its own search arranged it, which needn't be the lowest way. What is added can squeeze the spectators into the rest of a small cell, which can cost more than on a wide face at this coverage. Only a metal atom that is added, bare or in a complex, may bond to spectators, and not if one of its ligands is their like. Any other bond to one counts as another species, and so as another step. Whether such a layer would form, or last at a process's temperature, isn't tested here.", "the_layer_alone_in_rev-vdW-DF2": {"copies_by_their_bonds": {"N to 1 Ir (×2)": 4}}, "known_errors": ["Against 9 binding energies of H, O and small molecules on Ru, Rh and Ir, derived from measurements, the mean absolute error was 0.33 eV (29% of the mean size) in rev-vdW-DF2, 0.49 (43%) in r²SCAN+rVV10, 0.33 (29%) in optB88-vdW and 0.29 (25%) in RPBE. In rev-vdW-DF2, all of them were too strong. RPBE's error is mostly that of NH₃ and two alkanes, which it binds too weakly or not at all. In rev-vdW-DF2, 7 differences between them of over 0.2 eV (0.61 on average) were 25% off, and 100% had the right sign. So rev-vdW-DF2 missed our pass mark (0.2 eV and 25%, with differences under 50% off and 85% right in sign). Trends between faces are barely tested. No measured case had a halogen, a precursor or a large ligand, or was on Mo or a compound.", "That check is of clean faces. Among spectators only two values were checked, water's binding among O on Ru and CO's barrier to burning among O on Rh (with 0.44 of a layer, against the measured 0.5), and the mean absolute error was 0.18 eV (20% of the mean size) in rev-vdW-DF2, 0.33 (37%) in r²SCAN+rVV10, 0.18 (21%) in optB88-vdW and 0.27 (30%) in RPBE. These are too few for a pass.", "A lower arrangement may exist. A fragment that is no step's reactant has seldom had such a start.", "Of 161 random states and tops on covered faces, a search twice as long from another seed found one lower by over 0.1 eV for 29 (18%), by 1.12 eV at most, and only a higher one for 25. It found one for 1 of the 2 that had none.", "In 14 random cases with no spin in the narrower cells, VASP's r²SCAN+rVV10 gave the saddles' heights over their two ends within 0.008 eV of this program's on average (1.0% of their mean size), and 0.04 eV at worst."], "search": "The learned potential PET-MAD relaxed 73 starts, and then 32 changes to the lowest. Some were set aside, as a spectator broke up (13 starts); it broke up (1 start). Another learned potential relaxed the lowest again. DFT relaxed 4 of the proposed structures.", "reaction": "2 CH4(g) → C2H5* + 1.5 H2(g)", "its_energy_eV": {"covered": {"rev-vdW-DF2": 0.82, "r²SCAN+rVV10": 0.83, "optB88-vdW": 0.73, "RPBE": 2.01, "range": "1.28 eV, 117% of their mean size (0.10 eV without RPBE)", "signs": "agree"}, "clean": {"rev-vdW-DF2": 0.78, "r²SCAN+rVV10": 0.78, "optB88-vdW": 0.75, "RPBE": 1.58}}, "rise_from_the_clean_face_eV": {"rev-vdW-DF2": 0.04, "r²SCAN+rVV10": 0.05, "optB88-vdW": -0.02, "RPBE": 0.44, "range": "0.46 eV, 335% of their mean size (0.07 eV without RPBE)", "signs": "too near zero to tell"}, "in_rev-vdW-DF2": {"bonded": "C to 1 Ir", "bonded_on_the_clean_face": "C to 1 Ir", "bonds_to_the_slab_Å": {"C1–Ir(s)": [2.13]}, "own_bonds_Å": {"C1–H2": 1.1, "C1–H3": 1.1, "C1–C4": 1.52, "C4–H5": 1.1, "C4–H6": 1.11, "C4–H7": 1.1}, "bader_charge_e": -0.18, "bader_charges_e": {"C1": -0.09, "H2": -0.02, "H3": -0.02, "C4": 0.02, "H5": -0.01, "H6": -0.04, "H7": -0.01}, "work_function_eV": {"the_layer_alone": 3.1, "with_it": 3.12}, "wavenumbers_cm-1": "75 106 125 250 259 463 663 904 933 1003 1138 1202 1330 1395 1412 1423 2862 2900 2930 2942 2982", "to_the_nearest_spectators_Å": ["H5–H(l) 2.15", "H3–H(l) 2.66", "H3–H(l) 2.93"], "structure_Å": "C1 0.00 0.00 2.18; H2 -1.05 -0.23 2.43; H3 0.18 1.05 2.47; C4 0.93 -0.93 2.94; H5 1.99 -0.68 2.74; H6 0.77 -0.85 4.04; H7 0.78 -1.98 2.65; Ir(s) 0.17 -0.08 0.06; H(l) 4.11 -0.65 3.05; H(l) 1.55 3.32 2.25; H(l) -2.18 2.73 2.88"}, "notes": ["Some of the clean face's values are from a cell of another width."], "run_times": ["a search for a fragment's layers with the learned potential PET-MAD (270 atoms): 10,262 s on 16 vCPUs (AMD EPYC).", "anneals by molecular dynamics, and relaxations with a learned potential, and not DFT (210 atoms): 48 s on one shared H100.", "relaxations with a learned potential, and not DFT, 2 runs (210 to 217 atoms): 1 to 3 s each on one shared H100.", "rev-vdW-DF2 relaxation of a slab in our DFT code, 8 runs (210 to 217 atoms): 398 to 643 s each on 16 vCPUs (AMD EPYC, Intel Xeon).", "rev-vdW-DF2 single point on a slab in our DFT code, with a search for lower electronic states, 2 runs (210 to 217 atoms): 772 to 1,086 s each on 32 vCPUs (AMD EPYC, Intel Xeon).", "a search for a fragment's poses with the learned potential PET-MAD (157 atoms): 378 s on 16 vCPUs (AMD EPYC).", "a search for a fragment's poses among spectators with the learned potential PET-MAD (217 atoms): 2,215 s on 16 vCPUs (Intel Xeon).", "r²SCAN+rVV10 single point on a slab in our DFT code, with a search for lower electronic states, 2 runs (210 to 217 atoms): 497 to 612 s each on 32 vCPUs (AMD EPYC, Intel Xeon).", "optB88-vdW single point on a slab in our DFT code, with a search for lower electronic states, 2 runs (210 to 217 atoms): 150 to 194 s each on 32 vCPUs (AMD EPYC, Intel Xeon).", "RPBE single point on a slab in our DFT code, with a search for lower electronic states, 2 runs (210 to 217 atoms): 217 to 242 s each on 32 vCPUs (Intel Xeon).", "rev-vdW-DF2 single point on a slab in our DFT code, with a search for lower electronic states (210 atoms): 254 s on 16 vCPUs (Intel Xeon).", "rev-vdW-DF2 force constants of an adsorbate by finite differences in our DFT code, 2 runs (217 atoms): 1,351 to 1,848 s each on 16 vCPUs (Intel Xeon)."]}